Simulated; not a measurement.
{"molecule": "GaMe2(NCO)", "what": "The cross section and rate for the ionisation of (isocyanato)dimethylgallium by electrons, with its polarisability, in the gas", "formula": "C3H6GaNO", "ligands": {"Me": "methyl", "NCO": "isocyanato"}, "about": "Each species is calculated as one molecule in vacuum, in its lowest form found. Molecules are chosen to fill series, and some have never been made.", "series": ["The ions of MMe2(NCO), in the gas", "The ions of GaMe2X, in the gas", "The ions of GaMeₙ(NCO), in the gas", "The ions of GaMe₃₋ₙ(NCO)ₙ, in the gas"], "method": {"structure": "The lowest form found of the neutral, a singlet, from starts that the learned potential OrbMol-v2 proposed. It was relaxed in ωB97X-D3(BJ), in PySCF.", "cross_section": "The binary-encounter-Bethe (BEB) model of Kim and Rudd (Phys. Rev. A 50, 3954), a formula with no fitted constant, on the binding and kinetic energies of Hartree–Fock orbitals from PySCF 2.15.1. Those are in def2-TZVP. The level with the largest share (97%) of the orbital that ωB97X-D3(BJ)'s ion lacks is moved to ωB97M-V's vertical ionisation energy, as is any that lies above that, and the others keep Hartree–Fock's energies, which are often too deep. The rates depend strongly on those levels, so they're rougher than the peak. It's the total over all the ions that a collision gives, but leaves out excitation followed by autoionisation. Orbitals of like energies are listed together. Atoms beyond Ne have that basis uncontracted, and SBKJC core potentials, after Huo and Kim (Chem. Phys. Lett. 319, 576). Ionisation from those cores is left out.", "on_G₀W₀'s_levels": "The same sum, on ωB97X-D3(BJ)'s orbitals in that basis, with their binding energies from PySCF's G₀W₀ (density-fitted, by analytic continuation), and with no level moved. Each estimates a band of the photoelectron spectrum, without spin–orbit coupling, though beyond about 20 eV a real band often breaks up into satellites. Levels that DFT puts deeper than 40 eV only keep DFT's energies, and are marked so. A level's make-up is Löwdin's, in the free atoms' orbitals.", "dipole_and_polarisability": "ωB97M-V without its VV10 term, in PySCF, with all electrons in x2c-TZVPPall and diffuse functions. The polarisability is the electronic part alone, from the dipole in small static fields."}, "checks_against_measurements": ["On 13 measured peak cross sections of main-group molecules (etchants, CO2 and halides of Si, Ga, Ge and Sn), BEB on Hartree–Fock's levels is off by a mean of 1.54 Å² (20.6%), and it misses the limits that were set beforehand (20% in values, 50% in their differences, and 85% of those with the right sign). Its mean signed error is -9.8%, and its largest is 3.71 Å². Its differences between related molecules are 38% off, and 10 of the 11 that are clearly not zero have the right sign. On those 13, BEB on G₀W₀'s levels is off by 22.7%, and misses the limits too. On 7 more (alcohols, oxides of nitrogen and C2H2), which are too few to judge, the two are off by 12.5% and 20.6%, or 16.1% and 19.5% with a rough value for SiMe4.", "The rates, and the cross sections away from the peak, aren't checked.", "On 240 measured photoelectron bands up to 20 eV, of 50 small closed-shell molecules with no metal (matched in order), G₀W₀ is off by a mean of 0.24 eV (1.6%) and at most 1.0 eV, which passes the limit of 3% that was set beforehand. On 58 measured first bands of closed shells, many with heavy atoms, G₀W₀ is off by a mean of 0.15 eV (1.3%) and at most 0.5 eV, which passes the limit of 3% that was set beforehand. Radicals' aren't checked.", "On 16 measured polarisabilities (of hydrides, halides, three metallocenes and OsO4), ωB97M-V is off by a mean of 0.31 Å³ (3.6%), which passes the limit of 6% that was set beforehand, as do its trends. It had no case like this one, so this counts as unchecked."], "vertical_ionisation_energy_eV": {"ωB97M-V": 9.96, "PBE0-D3(BJ)": 9.63, "r²SCAN-D4": 9.39, "B2GP-PLYP-D3(BJ)": 10.04, "CCSD(T)": 10.05}, "Hartree–Fock_orbitals_[binding_eV,kinetic_eV,electrons]": [[10.8, 42.7, 2, "moved to the ionisation energy"], [11.6, 49.8, 2], [12.0, 42.6, 2], [13.6, 37.3, 2], [15.2, 26.2, 8], [16.9, 46.6, 4], [18.5, 57.4, 2], [19.8, 63.3, 2], [25.5, 37.5, 4], [31.9, 286.0, 2], [32.2, 346.6, 8], [33.4, 126.6, 2], [39.0, 74.7, 2], [123.4, 166.7, 6], [179.3, 88.6, 2], [306.6, 435.9, 6], [423.2, 601.8, 2], [560.0, 794.4, 2]], "BEB_cross_section_Å²": {"10 eV": 0.00387, "12 eV": 0.264, "15 eV": 1.11, "20 eV": 3.64, "30 eV": 7.67, "50 eV": 11.3, "70 eV": 12.4, "100 eV": 12.4, "200 eV": 10.3, "500 eV": 6.37, "1000 eV": 3.99}, "its_peak": {"eV": 83, "Å²": 12.5}, "BEB_rate_coefficient_for_Maxwellian_electrons_m³_per_s": {"kT = 2 eV": {"value": 1.9e-16, "with_the_methods'_highest_and_lowest_ionisation_energies": [1.8e-16, 2.3e-16]}, "kT = 3 eV": {"value": 1.8e-15, "with_the_methods'_highest_and_lowest_ionisation_energies": [1.7e-15, 2e-15]}, "kT = 5 eV": {"value": 1.3e-14, "with_the_methods'_highest_and_lowest_ionisation_energies": [1.3e-14, 1.4e-14]}, "kT = 10 eV": {"value": 7.5e-14, "with_the_methods'_highest_and_lowest_ionisation_energies": [7.5e-14, 7.8e-14]}}, "on_G₀W₀'s_levels": {"G₀W₀_levels_[binding_eV,kinetic_eV,electrons,make-up]": [[10.2, 50.4, 2, "37% C 2p, 32% N 2p"], [10.7, 53.5, 2, "56% N 2p, 38% O 2p"], [11.2, 41.4, 2, "42% C 2p, 21% N 2p"], [12.7, 43.8, 2, "47% C 2p"], [14.5, 27.2, 8, "58% C 2p, 36% H 1s"], [15.2, 46.1, 4, "40% O 2p, 38% C 2p"], [16.5, 64.8, 2, "56% O 2p"], [17.5, 57.3, 2, "36% N 2p"], [22.4, 45.4, 2, "49% C 2s, 37% H 1s"], [22.6, 51.1, 2, "47% C 2s, 36% H 1s"], [26.4, 342.5, 10, "96% Ga 3d"], [28.2, 70.4, 2, "44% N 2s, 26% C 2p"], [33.1, 75.9, 2, "55% O 2s"], [105.5, 165.6, 6, "100% Ga 3p", "DFT's"], [156.3, 87.9, 2, "99% Ga 3s", "DFT's"], [280.5, 435.4, 6, "99% C 1s", "DFT's"], [391.9, 601.3, 2, "100% N 1s", "DFT's"], [523.4, 793.7, 2, "100% O 1s", "DFT's"]], "BEB_cross_section_Å²": {"12 eV": 0.347, "15 eV": 1.4, "20 eV": 4.42, "30 eV": 8.84, "50 eV": 12.8, "70 eV": 13.8, "100 eV": 13.8, "200 eV": 11.4, "500 eV": 7.08, "1000 eV": 4.43}, "its_peak": {"eV": 82, "Å²": 14.0}, "BEB_rate_coefficient_for_Maxwellian_electrons_m³_per_s": {"kT = 2 eV": 2.3e-16, "kT = 3 eV": 2.1e-15, "kT = 5 eV": 1.5e-14, "kT = 10 eV": 8.8e-14}, "agreement": "Its first level, at 10.18 eV, is 2% above ωB97M-V's vertical ionisation energy. Its peak is 12% above that on Hartree–Fock's levels, and its rate at kT = 3 eV is 21% above theirs."}, "in_ωB97M-V": {"dipole_moment_D": 3.95, "mean_polarisability_Å³": 11.0}, "atoms_in_ωB97X-D3(BJ)_Å": "Ga 0.000 0.000 0.000; C -0.010 -1.939 0.206; H 0.713 -2.230 0.973; H -0.990 -2.329 0.483; H 0.306 -2.409 -0.729; C -1.382 1.367 0.207; H -1.078 2.085 0.974; H -1.496 1.921 -0.728; H -2.349 0.945 0.486; O 2.971 2.572 -1.045; C 2.305 1.647 -0.768; N 1.670 0.669 -0.492", "run_times": ["ωB97X-D3(BJ) relaxations of a neutral species, with its vibrations, and its single points in four functionals and with spin–orbit coupling, and its ions at that structure, its Hartree–Fock orbitals and its dipole in small fields, in PySCF (12 atoms): 827 s on 8 vCPUs (AMD EPYC).", "ωB97X-D3(BJ) single points of a neutral and its cation, with the neutral's Hartree–Fock orbitals and G0W0 levels, in PySCF (12 atoms): 112 s on 4 vCPUs (AMD EPYC)."]}